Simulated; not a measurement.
{"formula": "Li2Ca3BiO6", "space_group": "C2/m", "property": "electric field gradients and quadrupole couplings", "method": {"name": "r²SCAN", "program": "dft", "known_error": "In our tests on 74 crystals, none a known magnet or with a U, 83 quadrupole couplings lay typically 10% from the measured ones, but small ones can be far off, and in four salts with nearly degenerate d orbitals Fe's Mössbauer splittings were mostly 1.6 to 3 times too large."}, "notes": ["The gradients are for atoms at rest. Vzz is the tensor's principal value of largest size. A coupling is the size of eQVzz/h, for the isotope's tabulated quadrupole moment Q (Stone, IAEA, INDC(NDS)-0833, 2021, and for Bi arXiv:2503.19488). A site's number counts its element's sites in the structure's order. The gradients are calculated with harder PAW data than usual, which can change the gradients at elements other than Bi by about a tenth.", "Spin–orbit coupling is left out, which can move the gradients at and beside Bi. In our tests it moved some heavy elements' by next to nothing, and Bi's in Bi₂Se₃ by over half.", "The gradients are those of the magnetic state, whose order, uneven filling of the orbitals or slight distortion can give a site a gradient or an asymmetry that the structure's symmetry forbids. Where it makes a site's atoms differ, the largest is given. An NQR line leaves out the hyperfine field of that order, which would split it.", "The remaining notes are on the crystal's structure and ground state.", "Without a U, r²SCAN can turn an insulating oxide or halide with moments into a metal.", "r²SCAN can give a metal moments that are too large, or that the real one lacks, and can choose the wrong order."], "caution": "The crystal's structure or ground state is in some doubt; see the notes after the results.", "structure": {"cell": {"a": 5.745, "b": 9.98, "c": 5.65, "beta": 109.32}, "sites": [["Li", "4g", 0, 0.1653, 0], ["Ca", "2c", 0, 0, 0.5], ["Ca", "4h", 0, 0.3265, 0.5], ["Bi", "2b", 0, 0.5, 0], ["O", "4i", 0.2602, 0, 0.2489], ["O", "8j", 0.2457, 0.338, 0.2448]], "relaxed_in": "r²SCAN", "starting_structure": "a calculated one from the Alexandria database"}, "values": {"sites": {"Li": {"Vzz_1e21_V_per_m2": 0.05, "asymmetry": 0.55, "isotope": "7Li", "quadrupole_coupling_size_MHz": 0.044, "highest_NQR_line_MHz": 0.023}, "Ca1": {"Vzz_1e21_V_per_m2": 1.87, "asymmetry": 0.66, "isotope": "43Ca", "quadrupole_coupling_size_MHz": 1.84, "highest_NQR_line_MHz": 0.377}, "Ca2": {"Vzz_1e21_V_per_m2": -1.22, "asymmetry": 0.07, "isotope": "43Ca", "quadrupole_coupling_size_MHz": 1.21, "highest_NQR_line_MHz": 0.258}, "Bi": {"Vzz_1e21_V_per_m2": -5.74, "asymmetry": 0.57, "Vzz_axis": "along c", "isotope": "209Bi", "quadrupole_coupling_size_MHz": 58.5, "highest_NQR_line_MHz": 9.5}, "O1": {"Vzz_1e21_V_per_m2": 6.59, "asymmetry": 0.04, "isotope": "17O", "quadrupole_coupling_size_MHz": 4.08, "highest_NQR_line_MHz": 1.22}, "O2": {"Vzz_1e21_V_per_m2": 6.15, "asymmetry": 0.01, "isotope": "17O", "quadrupole_coupling_size_MHz": 3.81, "highest_NQR_line_MHz": 1.14}}}, "ground_state": {"method": "r²SCAN", "program": "dft", "energy_above_hull_meV_per_atom": 80, "magnetic_order": "ferromagnetic", "kind_of_order_is_decided_in_this_method": false}, "notes_on_the_results": {"notes": ["By Löwdin's projections, Bi's p orbital along the axis of Vzz holds 0.58 electrons, and the two across it 0.58 each on average. These counts move charge from anions to cations, so they compare only between sites with like neighbours, and to about 0.03 electron. In our tests an imbalance of under 0.2 electron followed the gradient poorly.", "At Li, Ca1, Ca2, O1 and O2, a coarser mesh of k-points may change the gradient by up to a quarter, or by 0.04 × 10²¹ V/m² where it is small.", "The remaining notes are on the crystal's structure and ground state.", "The magnetic order is undecided, since a rougher run with opposed spins, which are slight within the atomic spheres, ended near or below parallel spins and wasn't followed up.", "By the formula's charges, its Bi has a partly filled s shell, so in the real crystal those ions may split into two valences, and have no moments. In our tests the lowest forms of BaBiO₃, SrBiO₃ and BiO₂ had two Bi sites and no moments."]}, "run_times": {"this_property": ["r²SCAN single point with electric field gradients, 2 runs (12 atoms, spin-polarised, 800 eV cutoff): 1.7 min (600 k-points) and 3.5 min (11×11×11 k-mesh) on 16 vCPUs (Intel Xeon).", "r²SCAN single point (12 atoms, 600 k-points, spin-polarised): 68 s on 16 vCPUs (Intel Xeon).", "Together these used 1.7 vCPU-hours."]}}